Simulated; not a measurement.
{"formula": "Ba2FeMoO6", "space_group": "Immm", "property": "surface energy and band edges", "of": {"face": "(1 0 1)", "termination": "half a plane of Fe, with BaO3 at 1.21 Å beneath it as cut"}, "method": {"name": "r²SCAN+U (U = 2.5 eV on Fe and 2.7 eV on Mo) on a slab", "program": "dft"}, "notes": ["Those differ slightly, which adds to the error of any difference between the runs, and can by itself fail a check.", "The cut leaves half of one plane on each side, and a face that ends in a whole plane can have very different values.", "The cut breaks 20.8 Ba–O (2.85 to 2.89 Å) and 10.4 Fe–O (2.12 to 2.18 Å) bonds per nm², for the two new faces together.", "In the slab, the orbitals that have a U started from the crystal's own filling. The free atoms were slightly shaken. The outer ions' other fillings weren't searched, and one may lie lower.", "The slab is bare and stoichiometric. A learned potential (PET-OMat) chose its cut and starting positions, from which r²SCAN+U relaxed it.", "The remaining notes are on the crystal's structure and ground state.", "In our tests on oxides, the gap in r²SCAN with a U missed measured ones by 0.5 eV on average, and was about as often too wide as too narrow.", "r²SCAN+U can choose the wrong magnetic order, or give one to a crystal that really has none.", "With a U, an order of the d orbitals can distort a crystal far more than it really does."], "caution": "Some of these results are doubtful; see the notes after them.", "values": {"surface_energy_J_per_m2": null, "ionisation_energy_eV": null, "electron_affinity_eV": null}, "structure": {"cell": {"a": 5.69, "b": 5.764, "c": 8.213}, "sites": [["Ba", "4i", 0, 0, 0.2483], ["Fe", "2b", 0, 0.5, 0.5], ["Mo", "2d", 0.5, 0, 0.5], ["O", "4j", 0.5, 0, 0.2655], ["O", "8n", 0.2394, 0.2631, 0]], "relaxed_in": "r²SCAN+U (U = 2.5 eV on Fe and 2.7 eV on Mo)", "starting_structure": "a measured one from the Crystallography Open Database", "slab": {"atoms": 80, "thickness_A": 18.7, "surface_cell": {"a": 5.77, "b": 9.99, "gamma": 90.0}}}, "ground_state": {"method": "r²SCAN+U", "program": "dft", "energy_above_hull_meV_per_atom": 0, "magnetic_order": "antiferromagnetic"}, "notes_on_the_results": {"notes": ["The slab, or the cell that it's set against, may not have kept the crystal's state of spins and orbitals. So its figures are unreliable, and none is given as a value.", "The remaining notes are on the crystal's structure and ground state.", "The crystal's structure is within 0.1 Å of space group Fm-3m.", "The crystal's relaxation began in space group Fm-3m with 10 atoms in the primitive cell, and didn't keep that symmetry."], "on_the_method": {"known_error": "None applies, since it gives no value."}}, "run_times": {"this_property": ["The learned potential PET-OMat, first guess at the structure, which DFT may not use (20 atoms): 9 s on 4 vCPUs (AMD EPYC).", "The learned potential PET-OMat, screening and relaxations of candidate slabs, 4 runs: from 68 s (at most 96 atoms, 1 face) to 7.7 min (at most 200 atoms, 2 faces) on 16 vCPUs (Intel Xeon), summing to 13 min.", "r²SCAN+U relaxation in a fixed cell, 8 runs (spin-polarised): from 1.9 min (20 atoms, 108 k-points, 7 steps) to 21 min (80 atoms, 9 k-points, cell with vacuum, 13 steps) on 16 vCPUs (AMD EPYC), summing to 63 min.", "r²SCAN+U single point, 12 runs (spin-polarised): from 23 s (20 atoms, 100 k-points) to 7.4 min (60 atoms, 25 k-points, cell with vacuum) on 16 vCPUs (AMD EPYC), summing to 28 min.", "r²SCAN+U single point, 3 runs (spin-polarised, cell with vacuum): from 12 min (60 atoms, 100 k-points) to 37 min (100 atoms, 60 k-points) on 32 vCPUs (AMD EPYC), summing to 64 min.", "r²SCAN+U relaxation in a fixed cell, with its SCF unconverged (60 atoms, 12 k-points, spin-polarised, cell with vacuum, 5 steps): 1.7 h on 16 vCPUs (AMD EPYC).", "r²SCAN+U relaxation in a fixed cell (60 atoms, 12 k-points, spin-polarised, cell with vacuum, 12 steps): 1.7 h on 32 vCPUs (AMD EPYC).", "r²SCAN+U single point with band energies (20 atoms, 64 k-points, bands at 1 k-point, spin-polarised): 15 s on 16 vCPUs (AMD EPYC).", "r²SCAN+U single point with band energies (20 atoms, 30 k-points, bands at 1 k-point, spin-polarised): 23 s on 4 vCPUs (AMD EPYC).", "HSE06 single point with band energies (20 atoms, 30 k-points, bands at 3 k-points, spin-polarised): 99 s on 16 vCPUs (AMD EPYC).", "PBEsol+U single point, 2 runs (20 atoms, 15 k-points, spin-polarised): 12 to 15 s each on 4 vCPUs (AMD EPYC).", "PBEsol+U search for the lowest filling of the orbitals (20 atoms, 15 k-points, spin-polarised, light settings): 51 s on 4 vCPUs (AMD EPYC).", "HSE06 single point with band energies (20 atoms, 30 k-points, bands at 3 k-points, spin-polarised): 4.3 min on 16 vCPUs (AMD EPYC).", "Together these used 145 vCPU-hours.", "These runs were for 5 cuts of its faces together."]}}